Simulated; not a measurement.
{"formula": "NH4AgMoS4", "space_group": "I-4", "property": "Seebeck coefficient against doping and temperature", "of": {"carriers": "electrons"}, "method": {"name": "Boltzmann equation at a constant relaxation time, on HSE06's bands with spin–orbit coupling, as our own script fitted them to its levels and r²SCAN's", "program": "The DFT code and BoltzTraP2 26.3.1", "known_error": "In our only tests with gaps over 1 eV in r²SCAN, on three oxides and TiCoSb, whose gaps reach 2.2 eV, it fell short of all 14 measured coefficients, typically by a third."}, "notes": ["BoltzTraP2 interpolated the bands from 232 k-points that symmetry leaves distinct, and misses further points near the edges by about 1 meV.", "Each mass is that of one parabolic band with as many electrons and the same conductivity or Seebeck coefficient.", "The values without an axis are for grains of all orientations side by side.", "While one sign of carrier conducts, the coefficient depends on how the relaxation time changes with energy, and not on its length. The second set of values has scattering in proportion to the density of states, which in doped crystals missed measurements by more, nearly always falling short, and sometimes had the wrong sign.", "Doping only moves the Fermi level in the static crystal's bands, which is crude at 10²¹ per cm³. Phonon drag and polarons are left out, and whether the crystal can be so doped or so heated isn't calculated.", "The remaining notes are on the crystal's structure and ground state.", "r²SCAN+rVV10 puts Cu's and Ag's filled d levels too high, so such a compound's gap is typically 0.6 to 1.1 eV too narrow, and can close."], "structure": {"cell": {"a": 7.889, "c": 5.778}, "sites": [["Ag", "2a", 0, 0, 0], ["Mo", "2b", 0, 0, 0.5], ["N", "2c", 0, 0.5, 0.25], ["H", "8g", 0.0444, 0.4022, 0.3506], ["S", "8g", 0.121, 0.7976, 0.7069]], "relaxed_in": "r²SCAN+rVV10", "starting_structure": "a calculated one from the Materials Project"}, "values": {"net_doping_per_cm3": [1e+18, 1e+19, 1e+20, 1e+21], "seebeck_coefficient_microvolt_per_K": {"300 K": [-586, -389, -201, -82], "600 K": [-701, -503, -310, -148], "900 K": [-766, -568, -371, -188]}, "seebeck_coefficient_with_scattering_by_density_of_states_microvolt_per_K": {"300 K": [-528, -331, -145, -19], "600 K": [-616, -418, -224, -61], "900 K": [-677, -479, -283, -104]}, "seebeck_coefficient_by_axis_microvolt_per_K": {"a": {"300 K": [-584, -386, -200, -85], "600 K": [-702, -504, -311, -148], "900 K": [-767, -568, -372, -189]}, "c": {"300 K": [-592, -395, -204, -76], "600 K": [-698, -500, -306, -145], "900 K": [-763, -565, -369, -187]}}, "conductivity_over_relaxation_time_1e18_per_ohm_m_s": {"300 K": [0.014, 0.14, 1.4, 12], "600 K": [0.013, 0.12, 1.2, 11], "900 K": [0.01, 0.1, 1.0, 9.2]}, "conductivity_over_relaxation_time_by_axis_1e18_per_ohm_m_s": {"a": {"300 K": [0.016, 0.16, 1.5, 14], "600 K": [0.014, 0.14, 1.4, 12], "900 K": [0.012, 0.12, 1.1, 10]}, "c": {"300 K": [0.011, 0.11, 1.1, 9.4], "600 K": [0.0099, 0.099, 0.97, 8.4], "900 K": [0.0081, 0.081, 0.8, 7.1]}}, "fermi_level_above_the_conduction_band_bottom_eV": {"300 K": [-0.11, -0.05, 0.02, 0.15], "600 K": [-0.28, -0.16, -0.04, 0.12], "900 K": [-0.49, -0.31, -0.13, 0.07]}, "conductivity_mass_in_electron_masses": {"300 K": [2.0, 2.0, 2.0, 2.3], "600 K": [2.3, 2.3, 2.3, 2.6], "900 K": [2.7, 2.7, 2.8, 3.1]}, "seebeck_mass_in_electron_masses": {"300 K": [2.0, 2.1, 2.1, 2.9], "600 K": [2.5, 2.5, 2.6, 3.0], "900 K": [2.7, 2.7, 2.8, 2.9]}, "highest_power_factor_over_relaxation_time_1e10_W_per_m_K2_s": {"300 K": 8.3, "600 K": 24, "900 K": 33}, "doping_at_that_power_factor_per_cm3": {"300 K": 1e+21, "600 K": 1e+21, "900 K": 1e+21}, "seebeck_coefficient_at_that_power_factor_microvolt_per_K": {"300 K": -82, "600 K": -148, "900 K": -188}, "with_a_coefficient_of_at_least_100_microvolt_per_K": {"highest_power_factor_over_relaxation_time_1e10_W_per_m_K2_s": {"300 K": 7.7}, "doping_at_that_power_factor_per_cm3": {"300 K": 6e+20}, "seebeck_coefficient_at_that_power_factor_microvolt_per_K": {"300 K": -101}}, "gap_of_these_bands_eV": 2.02}, "ground_state": {"method": "r²SCAN+rVV10", "program": "dft", "energy_above_hull_meV_per_atom": 56, "magnetic_order": "none"}, "notes_on_the_results": {"notes": ["The bands are r²SCAN's, corrected by a fit to HSE06's own levels at 42 k-points. Near the edges the fit misses a point that is left out of it by about 1 meV, on average.", "The bands have a gap of 2.02 eV, against a gap of 1.43 eV in r²SCAN with spin–orbit coupling.", "Within 0.3 eV of their bottom, the conduction bands have minima at the zone-boundary point k = (1, 0, 0) (one valley) and at the zone-boundary point k = (1, 0, 0) (one valley, 0.12 eV higher). Here k is in the reciprocal axes of the conventional cell. Valleys with a barrier of under 15 meV between them count as one.", "The highest power factor is sought among the dopings of 10¹⁷ to 10²¹ per cm³ that give the coefficient the carriers' own sign, and leave the Fermi level within 0.5 eV of the gap. At 300, 600 and 900 K it is still rising at one of those limits. At 300 K its coefficient is under 100 μV/K in size, so the carriers' own conduction of heat would leave a poor thermoelectric."]}, "run_times": {"this_property": ["r²SCAN single point, 2 runs (11 atoms): 7 s (45 k-points) and 13 s (256 k-points) on 4 vCPUs (AMD EPYC).", "r²SCAN single point with band energies, 4 runs (11 atoms, 45 k-points): from 7 s (bands at 17 k-points) to 16 s (bands at 77 k-points) on 4 vCPUs (AMD EPYC), summing to 43 s.", "r²SCAN+SOC single point with band energies, 4 runs (11 atoms, 45 k-points): from 6 s (bands at 9 k-points) to 33 s (bands at 165 k-points) on 16 vCPUs (AMD EPYC), summing to 60 s.", "r²SCAN+SOC single point with band energies (11 atoms, 45 k-points, bands at 7 k-points): 14 s on 4 vCPUs (AMD EPYC).", "Gaussian-process model of a hybrid's correction to the bands, 3 runs: 1 to 2 s each on 4 vCPUs, summing to 5 s.", "HSE06+SOC single point with band energies, 2 runs (11 atoms, 45 k-points, light settings): 72 s (bands at 18 k-points) and 76 s (bands at 15 k-points) on 16 vCPUs (AMD EPYC).", "BoltzTraP2, band interpolation and Boltzmann transport (11 atoms, 12 bands, 232 irreducible k-points): 6 s on 4 vCPUs (Intel Xeon).", "BoltzTraP2, band interpolation and search for valleys (11 atoms, 12 bands, 232 irreducible k-points): 3 s on 4 vCPUs (Intel Xeon).", "Together these used 62 vCPU-minutes."]}}